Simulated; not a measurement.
{"formula": "CdBr2", "space_group": "R-3m", "property": "dielectric response", "method": {"name": "r²SCAN perturbation theory for the field, and r²SCAN+rVV10 finite displacements for the vibrations, at 0 K", "program": "dft", "known_error": "In our tests against measurements, in r²SCAN, electronic permittivities of main-group and closed-shell compounds were typically 4% too high (65 crystals), and static ones under 20 were 4% off (85, mostly measured at room temperature)."}, "notes": ["The indices and the reflectance, at normal incidence, hold well below the gap and above the vibrations, and the polarisability is by Clausius and Mossotti's relation. A single permittivity is a mean over directions, and the single index and the reflectance follow from the mean electronic permittivity. The principal indices are listed lowest first, and the birefringence is their spread.", "Tensors have x along a and y in the plane of a and b, and a Born tensor is that of the atom at its site's listed position, with a row for each direction of the field. An element's sites are numbered in the structure's order.", "The listed frequencies are harmonic, at Γ and transverse, with each degenerate set given once. Stability away from Γ wasn't calculated.", "The remaining notes are on the crystal's structure and ground state.", "The gap of a halide in r²SCAN+rVV10 is typically 25 to 35% too narrow, by our tests."], "caution": "Some of these results are doubtful; see the notes after them.", "structure": {"cell": {"a": 3.98, "c": 37.706}, "sites": [["Cd", "3a", 0, 0, 0], ["Cd", "3b", 0, 0, 0.5], ["Br", "6c", 0, 0, 0.1251], ["Br", "6c", 0, 0, 0.2918]], "relaxed_in": "r²SCAN+rVV10", "starting_structure": "a calculated one from the Open Quantum Materials Database"}, "values": {"static_permittivity": 7.47, "electronic_permittivity": 3.85, "ionic_permittivity": 3.62, "refractive_index": 1.96, "principal_refractive_indices": [1.858, 2.013, 2.013], "birefringence": 0.156, "reflectance_below_the_gap": 0.106, "electronic_polarisability_Å3_per_formula_unit": 10.0, "static_permittivity_tensor": [[9.05, 0, 0], [0, 9.05, 0], [0, 0, 4.31]], "electronic_permittivity_tensor": [[4.05, 0, 0], [0, 4.05, 0], [0, 0, 3.45]], "born_charges_e": [{"site": "Cd1", "mean": 2.35, "tensor": [[2.71, 0, 0], [0, 2.71, 0], [0, 0, 1.64]]}, {"site": "Cd2", "mean": 2.36, "tensor": [[2.73, 0, 0], [0, 2.73, 0], [0, 0, 1.63]]}, {"site": "Br1", "mean": -1.18, "tensor": [[-1.36, 0, 0], [0, -1.36, 0], [0, 0, -0.81]]}, {"site": "Br2", "mean": -1.18, "tensor": [[-1.36, 0, 0], [0, -1.36, 0], [0, 0, -0.82]]}], "infrared_active_frequencies_cm-1": [19, 38, 113, 115, 164, 185], "permittivity_that_each_adds": [0.01, 0.0, 3.27, 0.06, 0.29, 0.0], "other_optical_frequencies_cm-1": [78, 82, 142, 149], "highest_polar_longitudinal_frequency_cm-1": 185}, "measured": ["Measured on CdBr2 (C19, R-3m): static permittivity 8.6.", "Measured on CdBr2 (C19, R-3m): static permittivity 8.6 (low frequency)."], "ground_state": {"method": "r²SCAN+rVV10", "program": "dft", "energy_above_hull_meV_per_atom": 0, "magnetic_order": "none"}, "notes_on_the_results": {"notes": ["Of the 3.62 that the ions add to the mean permittivity, 3.27 comes from the vibration at 113 cm⁻¹ (kinetic energy 59% Cd and 41% Br). The polar vibrations' mean frequency, weighted by what each adds and taken over inverse squares, is 116 cm⁻¹. That leaves out those under 113 cm⁻¹, which together add only 0.01.", "The lowest optical vibration's kinetic energy is 56% Br and 44% Cd, and the highest one's 56% Cd and 44% Br.", "The lowest frequency is too near zero to tell whether the crystal would distort, since for such a vibration a real one under 20 cm⁻¹ can't be told from an imaginary one.", "The structure's symmetry forbids piezoelectricity."]}, "run_times": {"this_property": ["r²SCAN+rVV10 finite-difference Γ-point phonons with their ground state (6 atoms, 64 k-points): 19 s on 16 vCPUs (Intel Xeon).", "r²SCAN DFPT permittivity and Born charges with their ground state (6 atoms, 64 k-points, further k-points of its own for the field's response): 38 s on 4 vCPUs (Intel Xeon).", "Together these used 7.6 vCPU-minutes."]}}